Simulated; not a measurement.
{"formula": "Bi2CuSnS5", "space_group": "Cmc2_1", "property": "surface energy and work function", "of": {"face": "(0 1 0)", "terminations": ["Bi, with S at 0.80 Å beneath it as cut", "S, with Bi at 0.14 Å beneath it as cut"]}, "method": {"name": "r²SCAN on a slab", "program": "dft", "known_error": "In our r²SCAN tests, work functions were 0.2 eV too low on average and up to 0.7 (37 faces of 16 crystals), and five elements' mean surface energies within 21% of measurement; compounds' are untested."}, "notes": ["The surface stress is rough: in our test on one face of a metal, it went from 0.8 to 1.9 N/m with the mesh and the thickness.", "The cut breaks 4.1 Bi–S (3.01 Å), 2.1 Cu–S (2.32 Å) and 2.1 Sn–S (2.69 Å) bonds per nm², besides 4.1 Bi–S (3.39 Å) contacts, for the two new faces together.", "The slab's two sides differ, so its energy and stress are their means, and any pair of numbers is in the order of the terminations.", "The slab is bare and stoichiometric. A learned potential (PET-OMat) chose its cut and starting positions, from which r²SCAN relaxed it, with its middle held. A reconstruction may have been missed, and no other thickness was tried.", "The values leave out spin–orbit coupling."], "caution": "Some of these results are doubtful; see the notes after them.", "values": {"mean_surface_energy_J_per_m2": 0.28, "work_function_eV": [3.96, 4.3], "mean_tensile_surface_stress_averaged_over_directions_N_per_m": -0.3, "outer_atoms_move_out_from_slab_middle_A": [{"Bi": -0.06}, {"S": -0.41}]}, "structure": {"cell": {"a": 3.896, "b": 17.137, "c": 12.435}, "sites": [["Bi", "4a", 0, 0.0983, 0], ["Bi", "4a", 0, 0.1422, 0.432], ["Cu", "4a", 0, 0.4973, 0.733], ["Sn", "4a", 0, 0.2024, 0.7353], ["S", "4a", 0, 0.0514, 0.795], ["S", "4a", 0, 0.2901, 0.0914], ["S", "4a", 0, 0.2931, 0.3921], ["S", "4a", 0, 0.366, 0.7792], ["S", "4a", 0, 0.4962, 0.0475]], "relaxed_in": "r²SCAN", "starting_structure": "a calculated one from the Alexandria database", "slab": {"atoms": 36, "thickness_A": 17.1, "surface_cell": {"a": 3.9, "b": 12.44, "gamma": 90.0}}}, "ground_state": {"method": "r²SCAN", "program": "dft", "energy_above_hull_meV_per_atom": 69, "magnetic_order": "none"}, "notes_on_the_results": {"notes": ["The atoms of so soft a crystal can stay where the learned potential left them, with forces under the limit, so the outer atoms' moves are unsure.", "Another cut of this face gives 0.34 J/m²."]}, "run_times": {"this_property": ["The learned potential PET-OMat, first guess at the structure, which DFT may not use (18 atoms): 12 s on 4 vCPUs (AMD EPYC).", "The learned potential PET-OMat, screening and relaxations of candidate slabs, 3 runs (at most 112 atoms): from 52 s (1 face) to 6.3 min (14 faces) on 16 vCPUs, summing to 8.4 min.", "r²SCAN relaxation in a fixed cell, 5 runs (cell with vacuum): from 51 s (36 atoms, 30 k-points, 6 steps) to 2.5 min (108 atoms, 9 k-points, 7 steps) on 16 vCPUs, summing to 7.5 min.", "r²SCAN single point, 9 runs: from 24 s (18 atoms, 98 k-points, cell with vacuum) to 3.7 min (108 atoms, 20 k-points, cell with vacuum) on 16 vCPUs (AMD EPYC), summing to 12 min.", "Together these used 7.4 vCPU-hours.", "These runs were for 5 cuts of its faces together."]}}